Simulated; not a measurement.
{"formula": "Mg2HfFe9", "space_group": "R-3m", "property": "magnetic ground state among collinear orders", "method": {"name": "r²SCAN", "program": "dft", "known_error": "On metals of V to Ni other than oxides and halides in our tests, it told rightly whether a magnet has a net moment or is an antiferromagnet in 82 of 96, made strong magnets' net moments 14% too large on average, and gave moments to 13 of 22 that have no magnetic order. Its competing phases and elements may have used any of our builds. Put on one zero, their energies agreed within 0.13 meV per atom in nine of ten, but about one magnetic run in fifty ended in another state."}, "notes": ["The moments are spins alone, and a site's is that within a sphere whose radius is about 0.4 of its atom's shortest bond.", "A label such as Fe1 counts that element's sites, in the structure's order.", "The values with spin–orbit coupling rest on a further run, with no atom moved and the spins started along c. All the others leave it out.", "Moments that are too large can reverse the polarisation's sign, as they do in iron.", "r²SCAN puts the magnetic metals Cr, Fe and Co too low in energy beside many of their compounds, so one that has been made can seem unstable, most of all where that element is among its competing phases.", "In our tests r²SCAN made most magnetic metals' net moments too large, a few by over half. A weak moment can be several times too large, and even a large one may not be real."], "caution": "Some of these results are doubtful; see the notes after them.", "values": {"magnetic_order": "ferromagnetic", "kind_of_order_is_decided_in_this_method": true, "net_moment_μB_per_formula_unit": 21.31, "magnetisation_T": 1.48, "site_moments_μB": {"Mg": -0.17, "Hf": -0.49, "Fe1": 2.51, "Fe2": 2.66, "Fe3": 2.66}, "spin_polarisation_at_fermi_level_percent": -48, "with_spin_orbit": {"sizes_of_spin_moments_μB": {"Mg": 0.16, "Hf": 0.49, "Fe": {"from": 2.51, "to": 2.67}}, "net_spin_moment_μB_per_formula_unit": 21.47}, "without_it_on_the_same_k_points": {"sizes_of_spin_moments_μB": {"Mg": 0.16, "Hf": 0.49, "Fe": {"from": 2.51, "to": 2.67}}, "net_spin_moment_μB_per_formula_unit": 21.48}, "list_of_orders": [{"order": "parallel spins", "energy_meV_per_magnetic_atom": 0}, {"order": "spins opposed in half of the Fe1–Fe3 pairs at 2.45 Å, none of the Fe2–Fe3 pairs at 2.45 Å and half of the Fe1–Fe2 pairs at 3.99 Å", "energy_meV_per_magnetic_atom": 19.2}, {"order": "spins opposed in all of the Fe1–Fe3 pairs at 2.45 Å, none of the Fe2–Fe3 pairs at 2.45 Å and all of the Fe1–Fe2 pairs at 3.99 Å", "energy_meV_per_magnetic_atom": 84}]}, "structure": {"cell": {"a": 4.93, "c": 23.925}, "sites": [["Mg", "6c", 0, 0, 0.1434], ["Hf", "3a", 0, 0, 0], ["Fe", "3b", 0, 0, 0.5], ["Fe", "6c", 0, 0, 0.3331], ["Fe", "18h", 0.1669, 0.8331, 0.25]], "relaxed_in": "r²SCAN", "starting_structure": "a calculated one from the Alexandria database"}, "ground_state": {"method": "r²SCAN", "program": "dft", "energy_above_hull_meV_per_atom": 143}, "notes_on_the_results": {"notes": ["By their coarse meshes of k-points, the list's energies can be several meV off.", "The polarisation is averaged over about 0.1 eV, and is negative since it favours the minority spin.", "The opposed moments on Hf are too small to count in the order's name, and over 0.5 μB they would make it ferrimagnetic.", "This is the lowest state found from 16 collinear starts. The list's distances and energies, per Fe, are from rougher runs with fewer k-points, on the structure relaxed from parallel spins. With the two compared states relaxed and with the full k-points, the best other state lies 13.9 meV per Fe higher. The list leaves out further states, from +85 up."]}}